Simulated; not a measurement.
{"formula": "Ag3TiF8", "space_group": "C222", "property": "lattice thermal conductivity", "of": {"temperature_K": 300}, "method": {"name": "harmonic phonons by finite displacements in r²SCAN", "program": "Our DFT code for the forces and phonopy 4.13 for the interpolation, with our own scripts for the force constants and sums", "known_error": "In our tests of r²SCAN, 11 of 136 crystals with a measured structure had an imaginary mode, and in 7 crystals whose lowest mode was at 20i to 73i cm⁻¹, VASP's lay within 9 cm⁻¹ of it."}, "notes": ["The electrons are smeared by 0.15 eV, which weakens any anomaly that comes from the Fermi surface.", "The k-points can move a metal's low modes far: in our tests a denser mesh raised one by half in one metal, and made a large imaginary one real in another.", "The spectrum is that of this magnetic state, and weak moments that the real metal lacks could hide an instability.", "Wavevectors q are in the reciprocal axes of the conventional cell. After ≡ comes the shortest equivalent one.", "The remaining notes are on the crystal's structure and ground state.", "Without a U, r²SCAN can turn an insulating oxide or halide with moments into a metal.", "r²SCAN can give a metal moments that are too large, or that the real one lacks, and can choose the wrong order."], "caution": "The crystal's structure or ground state is in some doubt; see the notes after the results.", "structure": {"cell": {"a": 5.474, "b": 11.007, "c": 6.851}, "sites": [["Ag", "2a", 0, 0, 0], ["Ag", "4k", 0.25, 0.25, 0.7582], ["Ti", "2d", 0, 0, 0.5], ["F", "4g", 0, 0.1952, 0], ["F", "4h", 0, 0.1745, 0.5], ["F", "8l", 0.235, 0.0158, 0.6943]], "relaxed_in": "r²SCAN", "starting_structure": "a calculated one from the Alexandria database"}, "values": {"conductivity_W_per_m_K": null}, "ground_state": {"method": "r²SCAN", "program": "our DFT code", "energy_above_hull_meV_per_atom": 73, "magnetic_order": "ferromagnetic", "kind_of_order_is_decided_in_this_method": false}, "notes_on_the_results": {"notes": ["No conductivity was calculated, since the Boltzmann equation needs every phonon to be real.", "There are imaginary modes at 2 of the 6 wavevectors that were calculated. The lowest calculated mode is 17i cm⁻¹ at the zone-boundary point q = (1, 0, 0) ≡ (0, 1, 0). It has 78% of its kinetic energy on Ag and 22% on F. Ag moves furthest. So in r²SCAN the crystal would distort at 0 K, but that functional can invent such a mode in a magnetic metal. In our test it gave a stable ferromagnet (hcp Co) a mode of about 250i cm⁻¹ in two codes, where PBEsol has a real one at 266 cm⁻¹.", "The remaining notes are on the crystal's structure and ground state.", "The magnetic order is undecided, since the lowest states are too close to rank with confidence.", "The ground state's Fermi level lies about 0.4 eV below a gap of about 1.9 eV, with 1 hole between them for every 12 atoms."]}, "run_times": {"this_property": ["Our DFT code, r²SCAN single point, 162 runs (spin-polarised): from 34 s (12 atoms, 384 k-points) to 4.8 min (24 atoms, 384 k-points) on 16 vCPUs, summing to 6.9 h.", "phonopy, phonon spectrum and thermal properties from given force constants (12 atoms): 2 s on 4 vCPUs (AMD EPYC).", "phonopy, phonon density of states from given force constants (12 atoms): 2 s on 4 vCPUs (AMD EPYC).", "Together these used 110 vCPU-hours."]}}